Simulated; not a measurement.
{"formula": "DyCoSn2", "space_group": "P-1", "property": "Bader charges", "method": {"name": "r²SCAN, with Bader's analysis of the density", "program": "our DFT code", "known_error": "In our tests on ten compounds of lanthanides with 4f in the core, our DFT code's charge on the lanthanide was 0.03 to 0.08 e higher than VASP's, and no other element's differed by more."}, "notes": ["Sites are numbered by element in the order of the structure's list, and are given only where an element's atoms differ by 0.05 e or more.", "A Bader charge is not an oxidation state: in a salt it's usually smaller, and in an alloy it also counts how the atoms share the space.", "Our own script averages the atoms' charges, and gives any maximum of the density on a bond between two like atoms of a non-metal or metalloid to those atoms.", "Electrons between the atoms, as in an electride, count as an atom's unless the density has a maximum there.", "The values leave out spin–orbit coupling.", "The remaining notes are on the crystal's structure and ground state.", "Dy is calculated as trivalent, with its 4f electrons held in the core, so their moment and levels are left out. Its PAW file is pslibrary's, regenerated with an added f projector that was set by agreement with VASP.", "r²SCAN puts the magnetic metals Cr, Fe and Co too low in energy beside many of their compounds, so one that has been made can seem unstable, most of all where that element is among its competing phases.", "The ground state's values with spin–orbit coupling are our DFT code's without it, plus the changes that VASP finds in r²SCAN, since our DFT code can't add it with our PAW files that hold 4f electrons in the core."], "caution": "The crystal's structure or ground state is in some doubt; see the notes after the results.", "values": {"mean_charges_e": {"Dy": 1.56, "Co": -0.66, "Sn": -0.45}, "charges_of_unlike_sites_e": {"Sn1": -0.28, "Sn2": -0.61}, "mean_basin_volumes_Å3": {"Dy": 18.2, "Co": 16.9, "Sn": 26.2}}, "structure": {"cell": {"a": 4.321, "b": 4.355, "c": 9.369, "alpha": 96.03, "beta": 90.09, "gamma": 90.33}, "sites": [["Dy", "2i", 0.2487, 0.2025, 0.242], ["Co", "2i", 0.2503, 0.2924, 0.655], ["Sn", "2i", 0.2502, 0.7537, 0.5001], ["Sn", "2i", 0.2505, 0.3233, 0.9194]], "relaxed_in": "r²SCAN", "starting_structure": "a calculated one from the Materials Project"}, "ground_state": {"method": "r²SCAN", "program": "our DFT code", "energy_above_hull_meV_per_atom": 92, "magnetic_order_without_4f_moments": "antiferromagnetic"}, "notes_on_the_results": {"notes": ["The remaining notes are on the crystal's structure and ground state.", "The crystal's structure is within 0.1 Å of space group P2_1/m.", "The crystal's relaxation began in space group Cmcm with 8 atoms in the primitive cell, and didn't keep that symmetry.", "Another structure of this formula, one from Alexandria in space group Cmcm, lies 19 meV per atom below the crystal.", "Only some starts reach its moments, and DFT often gives such a metal moments that the real one lacks, so this one's may not be real."]}, "run_times": {"this_property": ["Our DFT code, r²SCAN single point with Bader charges (16 atoms, 280 k-points, spin-polarised): 4.1 min on 16 vCPUs (AMD EPYC)."]}}